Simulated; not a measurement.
{"formula": "Eu2Ta2O7Cl2", "space_group": "C2/m", "property": "refractive index and optical absorption", "method": {"name": "r²SCAN by independent particles, moved to HSE06's gap, without excitons, local fields, phonons or spin–orbit coupling", "program": "dft", "known_error": "We have no test on magnets, and in our tests on 54 other crystals with direct gaps over 1.2 eV, it missed the refractive index measured below the gap by 3% on average."}, "notes": ["Spin–orbit coupling, which is left out, splits a partly filled f shell, and may change the gap and this spectrum markedly.", "The onsets share the error of HSE06's gap. We have no test on trivalent europium, whose empty 4f level may set the gap, and in our tests on three chalcogenides of divalent europium, whose gaps start from 4f levels, HSE06 was 1 to 1.5 eV narrower than the measured gap.", "The remaining notes are on the crystal's structure and ground state.", "r²SCAN puts Eu's filled 4f levels too high, which narrows the gap of a compound of divalent Eu or closes it, and its volume can be 5% too small. It also binds trivalent Eu too weakly, by about 0.6 eV for each Eu atom beyond its usual error, in our test against measurement.", "Beside the open 4f shell of trivalent Ce, Eu or Yb, the gap in r²SCAN usually opens at the 4f levels, and was 4 to 8 times too narrow in our tests on five oxides.", "r²SCAN can choose the wrong magnetic order, or give one to a crystal that really has none."], "caution": "Some of these results are doubtful; see the notes after them.", "values": {"refractive_index_at_long_wavelengths": 2.1, "electronic_permittivity": 4.41, "refractive_index_at_589_nm": 2.21, "refractive_index_at_589_nm_by_polarisation": {"nearly perpendicular to the ab plane": 2.14, "at 4° from a": 2.2, "along b": 2.29}, "birefringence_at_long_wavelengths": 0.087, "birefringence_at_589_nm": 0.146, "abbe_number": 7.3, "onset_of_direct_absorption_at_1_per_μm_eV": 2.78, "onset_above_band_gap_eV": 0.01, "onset_of_direct_absorption_at_10_per_μm_eV": 2.87, "direct_absorption_at_589_nm_per_μm": 0, "efficiency_of_an_ideal_solar_cell_0.5_μm_thick_by_direct_absorption_percent": 7.4}, "structure": {"cell": {"a": 15.417, "b": 3.9, "c": 6.853, "beta": 114.01}, "sites": [["Eu", "4i", 0.3051, 0, 0.3372], ["Ta", "4i", 0.0344, 0, 0.3007], ["O", "2a", 0, 0, 0], ["O", "4i", 0.0808, 0, 0.6558], ["O", "4i", 0.1765, 0, 0.4371], ["O", "4i", 0.4511, 0, 0.6583], ["Cl", "4i", 0.3208, 0, 0.9336]], "relaxed_in": "r²SCAN", "starting_structure": "a calculated one, made by putting other elements into a structure from the Materials Project or the Crystallography Open Database and relaxing it with the learned potential PET-OMat"}, "ground_state": {"method": "r²SCAN", "program": "dft", "energy_above_hull_meV_per_atom": 5, "magnetic_order": "ferromagnetic", "kind_of_order_is_decided_in_this_method": false}, "notes_on_the_results": {"notes": ["Every transition is moved up by 2.35 eV, which makes the least direct gap 2.77 eV, as in HSE06. That is also its band gap.", "The transition across r²SCAN's least direct gap, at Γ, is forbidden or nearly so: its Kane energy 2|p|²/m is under 0.01 eV. No transition at that point up to 3.0 eV higher has a mean Kane energy of 1 eV. But absorption is strong just above that gap, so the transition across the least direct gap doesn't describe the edge.", "The polarisations' onsets lie close together: their spread, from where one reaches 1 per μm to where all do, is 0.04 eV.", "Up to 10 eV, the mean ε₂, smoothed by 0.1 eV, has peaks of 3.3 at 3.0 eV and 5.0 at 8.3 eV.", "Sunlight (AM1.5G) offers 3.3 mA/cm² above the band gap of 2.77 eV, of which a film 500 nm thick on a mirror, with no reflection at its front, absorbs 3.3. With only the radiative loss of a perfect absorber with that gap, a film's efficiency would be 7.4%. That is as uncertain as the absorption near the edge.", "The shift exceeds the gap that it corrects, so the strength of the absorption near the edge is uncertain. Where that absorption is strong, the index is uncertain too, even at long wavelengths. In a magnet one shift for all transitions is crude, and those within an ion's own shell, which colour many such crystals, are missing. r²SCAN misplaces the f levels of Eu, so the transitions from or to them are unreliable.", "The remaining notes are on the crystal's structure and ground state.", "Its Eu has a moment of about 6 μB, which marks it as trivalent, or nearly so. The real trivalent ion has no moment in its ground state, since its orbital moment, which is left out here, cancels its spin. r²SCAN also puts its one empty majority-spin 4f level at or just above the Fermi level, which closes any real gap or makes it far too narrow.", "The magnetic order is undecided, since the lowest states are too close to rank with confidence.", "The gap depends on the order: in r²SCAN and on the same k-points, another state, with opposed spins and no net moment, has a gap that is 0.06 eV wider."]}, "run_times": {"this_property": ["HSE06 single point with band energies (13 atoms, 48 k-points, bands at 7 k-points, spin-polarised): 71 s on 16 vCPUs (Intel Xeon).", "r²SCAN single point with independent-particle optics (13 atoms, 192 k-points, 96-point k-mesh for the optics, 139 bands, k·p interpolation between the k-points, spin-polarised): 44 s on 16 vCPUs (AMD EPYC).", "r²SCAN single point with independent-particle optics (13 atoms, 192 k-points, 1 k-point for the optics, 50 empty bands, spin-polarised): 85 s on 16 vCPUs (Intel Xeon).", "Together these used 53 vCPU-minutes."]}}